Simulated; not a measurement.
{"formula": "YbMnF6", "space_group": "P-1", "property": "band gap", "method": {"name": "HSE06, without phonons or spin–orbit coupling", "program": "dft", "known_error": "In our tests on 44 magnetic insulators of 3d metals, HSE06 missed the measured gap, mostly an edge of absorption, by 0.7 eV on average, and was usually too wide."}, "notes": ["The least direct gap is taken within one spin.", "HSE06's band edges were sought on its k-mesh, at points where the ground state's bands lie at or near their edges, and where its own levels pointed to a narrower gap. So a place that symmetry doesn't fix is usually taken from those bands, and is only rough.", "Excitations within a partly filled d shell can absorb light far below this gap.", "Spin–orbit coupling, which is left out, splits a partly filled f shell, and may change this gap markedly.", "Coordinates of k are in the reciprocal axes of the conventional cell.", "The remaining notes are on the crystal's structure and ground state.", "r²SCAN binds trivalent Yb too weakly, by about 0.6 eV for each Yb atom beyond its usual error, and divalent YbCl₂ by 0.4, in our tests against measurement. It also puts Yb's filled 4f levels too high, which narrows the gap of a compound of divalent Yb or closes it.", "r²SCAN+U can choose the wrong magnetic order, or give one to a crystal that really has none.", "With a U, an order of the d orbitals can distort a crystal far more than it really does."], "structure": {"cell": {"a": 5.372, "b": 5.413, "c": 5.623, "alpha": 61.79, "beta": 89.88, "gamma": 61.13}, "sites": [["Yb", "1a", 0, 0, 0], ["Mn", "1f", 0.5, 0, 0.5], ["F", "2i", 0.152, 0.4917, 0.2531], ["F", "2i", 0.2665, 0.9007, 0.7264], ["F", "2i", 0.369, 0.9069, 0.2641]], "relaxed_in": "r²SCAN+U (U = 1.7 eV on Mn)", "starting_structure": "a guess, made by putting other elements into another crystal's structure, and relaxing or resizing it with learned potentials"}, "values": {"band_gap_eV": 3.32, "gap_type": "indirect", "valence_top_at": "zone-boundary point k = (0, 0.5, 0.5)", "conduction_bottom_at": "zone-boundary point k = (0, 0.5, 0)", "least_direct_gap_eV": 3.46, "least_direct_gap_at": "near k = (0, 0.25, 0)", "band_gap_with_spin_orbit_eV": null, "sizes_of_the_largest_moments_within_atomic_spheres_μB": {"Mn": 3.31, "Yb": 0.98}}, "ground_state": {"method": "r²SCAN+U", "program": "dft", "energy_above_hull_meV_per_atom": 51, "band_gap_eV": 0.6, "band_gap_with_spin_orbit_eV": 0.56, "magnetic_order": "ferrimagnetic"}, "notes_on_the_results": {"notes": ["Both edges belong to the majority spin.", "HSE06 with spin–orbit coupling isn't set up here for magnets. The change that the coupling makes in r²SCAN+U would leave a gap of 3.28 eV, but what it does to this partly filled shell there needn't hold in HSE06.", "The remaining notes are on the crystal's structure and ground state.", "The crystal's relaxation began in space group R-3 with 8 atoms in the primitive cell, and didn't keep that symmetry."]}, "run_times": {"this_property": ["HSE06 single point (8 atoms, 4×4×4 k-mesh, spin-polarised): 3.3 min on 16 vCPUs (AMD EPYC)."]}}